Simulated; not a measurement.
{"formula": "CaSiO3", "space_group": "C2/c", "property": "point defect", "of": {"defect": "O vacancy", "site": ["O", "8f", 0.2293, 0.3989, 0.3876]}, "method": {"name": "r²SCAN supercell at one k-point, searched from several starting structures in PBEsol, corrected for its size, and set against HSE06's band edges", "program": "VASP 6.6.1, with our DFT code for the band edges and the permittivity, and pydefect 0.10.1 for the correction", "known_error": "Seven anion vacancies' levels were 0.6 eV from measured ones on average; formation energies were 0.5 eV off for Schottky and Frenkel pairs, nearly all in halides, and a like calculation of neutral oxygen vacancies was 0.8 eV off."}, "notes": ["The remaining notes are on the crystal's structure and ground state.", "A real form can lie above another if it is made at high pressure or temperature. DFT can also misrank two forms, as r²SCAN puts rutile above anatase, and hcp Co above bcc.", "The gap in r²SCAN is typically 20 to 30% too narrow, by our tests."], "caution": "Some of these results are doubtful; see the notes after them.", "structure": {"cell": {"a": 11.806, "b": 6.846, "c": 10.513, "beta": 111.26}, "sites": [["Ca", "4c", 0.25, 0.25, 0], ["Ca", "8f", 0.0869, 0.2407, 0.499], ["Si", "4e", 0, 0.8407, 0.25], ["Si", "8f", 0.1281, 0.4528, 0.2447], ["O", "4e", 0, 0.3581, 0.25], ["O", "8f", 0.0499, 0.0558, 0.8948], ["O", "8f", 0.1116, 0.3061, 0.7477], ["O", "8f", 0.1277, 0.4043, 0.096], ["O", "8f", 0.2293, 0.3989, 0.3876]], "relaxed_in": "r²SCAN", "starting_structure": "a measured one from the Crystallography Open Database"}, "values": {"host_band_gap_eV": 6.54, "stable_charges": [2, 1, 0], "further_charges_may_be_stable": true, "transition_levels": [{"charges": "+2/+1", "above_valence_band_eV": 2.42, "below_conduction_band_eV": 4.12}, {"charges": "+1/0", "above_valence_band_eV": 3.05, "below_conduction_band_eV": 3.49}], "formation_energy_with_fermi_level_at_valence_band_top_eV": {"+2": -4.39, "+1": -1.98, "0": 1.07}, "formation_energy_with_fermi_level_in_mid_gap_eV": 1.07, "growth_for_these_energies": {"favours_the_defect": "most", "chemical_potentials_from_elements_at_0_K_eV": {"O": -4.61}, "in_equilibrium_with": ["elemental Si", "solid Ca₃Si₂O₇ from the Materials Project"]}, "opposite_growth": {"chemical_potentials_from_elements_at_0_K_eV": {"O": -1.1}, "in_equilibrium_with": ["O₂ gas at 1000 K and 1 bar"], "adds_to_formation_energy_eV": 3.51}, "unpaired_electrons": {"+2": 0, "+1": 1, "0": 0}, "capture_of_a_carrier": {"charge_before": 1, "captures": "electron", "zero_phonon_line_eV": 3.49, "relaxation_energy_eV": 1.6, "mean_phonon_energy_meV": 71, "huang_rhys_factor": 22.5, "classical_barrier_to_nonradiative_capture_eV": 0.56, "emission_peak_if_radiative_eV": 1.89, "emission_width_at_300_K_eV": 0.85}}, "ground_state": {"method": "r²SCAN", "program": "our DFT code", "energy_above_hull_meV_per_atom": 17, "magnetic_order": "none"}, "notes_on_the_results": {"notes": ["Charges from +2 to 0 were calculated, in a supercell of 90 atoms whose images lie 10.5 Å apart. There, at one mean-value k-point, away from Γ, VASP relaxed about 14 defect structures with PBEsol, and then, with r²SCAN, the best at each charge that the defect held. A relaxation stops, often at its first step in the second functional, once it is predicted to gain under 4 meV more in the first or 8 meV in the second, and that gain is counted. One that runs out of steps may have up to 50 meV left. The size correction (after Kumagai and Oba) uses a static permittivity of 7.6 to 10.4 by axis. Of three sites it is on the one that is lowest at a charge of +2, by 0.01 and 0.81 eV in PBEsol. Its other charges were started only there, and on another site its levels may differ. Of the five sites that O has, only three were calculated.", "Aligned by the mean electrostatic potential, HSE06's valence-band top lies 0.79 eV below r²SCAN's, and its conduction-band bottom 0.30 eV above r²SCAN's, whose gap is 5.45 eV with the supercell's settings. Unless it is said below, a deep level stays put while those edges move, so its depth changes by that edge's shift.", "At a charge of +2, one O atom nearby moves 1.8 Å, to lie between two empty sites, and then has 3 Si at 1.75 to 1.83 Å, while one other O atom moves 1.8 Å towards the site. At a charge of +1, with one unpaired electron and 50% of the atoms' spin on one Si, its nearest Si (at first 1.59 Å away) moves about 0.05 Å outwards. At a charge of 0, its nearest Si (at first 1.59 Å away) moves about 0.2 Å inwards.", "At a charge of +1 the defect can capture an electron from the conduction-band bottom, which frees 3.49 eV. The atoms then move, by 2.9 amu^½ Å in mass-weighted distance, and give 1.60 eV to phonons, so the emission peaks at 1.89 eV. Of that relaxation, 0.48 eV is the correction for the cell's size, mostly for the ions' polarisation beyond it. The motion and its forces are only those within the cell. By the forces that set off that motion, the phonons' mean energy is 71 meV, and so the Huang–Rhys factor is 22. That makes the band 0.80 eV wide at half its height in the cold, and 0.85 eV at 300 K. The two states' parabolas cross 0.56 eV up, which is the classical barrier to capture without light. Any error in HSE06's gap passes into these energies. Stiff modes rule the phonons' mean energy, so the Huang–Rhys factor is a lower bound. In our tests in GaN, this method's emission peaks were 0.15 to 0.9 eV too low.", "No run was made at a negative charge, since the search stops where PBEsol shows no level of the defect's own for more electrons, so such a state isn't ruled out.", "Where this defect's charge is +2, an atom has left its site, or a carrier lies some way off, so the defect has no clear centre. The size correction's point charge is then put at whichever of several places, among the defect's parts, makes the correction largest. One point charge describes so extended a defect only roughly, so that energy and its levels are less sure.", "O₂ is taken as no richer than at 1000 K and 1 bar, and all else is at 0 K. With the Fermi level less than 2.20 eV above the valence-band top its energy is below zero, so it would form until it had pushed the Fermi level back.", "Only the nearest neighbours are listed, so longer bonds may be left out. HSE06 often makes so wide a gap too narrow, by a few tenths of an eV or, in the widest, by over 2 eV, so levels may lie further from one edge or both than is given, and one just inside the true gap may be missed. The edges' error also passes into the formation energies of charged states, and of those with a shallow or localised carrier.", "At +2 the search also started with the cation that has lost its O bonded to another anion nearby. The sites were compared without such starts, which only the reported one had. Where that left a charge with several likely forms, r²SCAN relaxed each, and chose among them. A lower form that none of the starts leads to isn't ruled out.", "The remaining notes are on the crystal's structure and ground state.", "The crystal lies 17 meV per atom above another structure of this formula, a measured one (COD 9005777) in space group P-1."]}, "run_times": {"this_property": ["Our DFT code, r²SCAN single point (30 atoms, 24 k-points): 11 s on 4 vCPUs (AMD EPYC).", "Our DFT code, HSE06 single point with band energies (30 atoms, 15 k-points, bands at 1 k-point): 64 s on 16 vCPUs (AMD EPYC).", "Our DFT code, r²SCAN single point with band energies (30 atoms, 63 k-points, bands at 4 k-points): 11 s on 16 vCPUs (AMD EPYC).", "Our DFT code, r²SCAN DFPT Γ-point phonons, permittivity and Born charges with their ground state (30 atoms, 24 k-points, further k-points of its own for the field's response): 6 s on one H100 GPU.", "pydefect, finite-size charge corrections, 16 runs: 2 to 4 s each on 4 vCPUs, summing to 39 s.", "Its runs, timed or not, include those on the perfect crystal, and any on an element, but not those behind its hull of competing phases."]}}